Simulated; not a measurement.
{"formula": "Ca2SnS4", "space_group": "Pnma", "property": "Bader charges", "method": {"name": "r²SCAN+rVV10, with Bader's analysis of the density", "program": "our DFT code", "known_error": "In our tests on over 100 crystals, our DFT code's and VASP's mean charges of an element differed by 0.01 e in the median, and by about 0.3 e at most, in perchlorates, where our DFT code's match a calculation with all the electrons."}, "notes": ["A Bader charge is not an oxidation state: in a salt it's usually smaller, and in an alloy it also counts how the atoms share the space.", "Our own script averages the atoms' charges, and gives any maximum of the density on a bond between two like atoms of a non-metal or metalloid to those atoms.", "The values leave out spin–orbit coupling.", "The remaining notes are on the crystal's structure and ground state.", "The gap in r²SCAN+rVV10 is typically 20 to 30% too narrow, by our tests."], "structure": {"cell": {"a": 13.865, "b": 8.154, "c": 6.542}, "sites": [["Ca", "4a", 0, 0, 0], ["Ca", "4c", 0.2284, 0.25, 0.4909], ["Sn", "4c", 0.4071, 0.25, 0.915], ["S", "4c", 0.0653, 0.25, 0.7393], ["S", "4c", 0.407, 0.25, 0.2766], ["S", "8d", 0.1695, 0.5212, 0.2484]], "relaxed_in": "r²SCAN+rVV10", "starting_structure": "a calculated one from the Materials Project"}, "values": {"mean_charges_e": {"Ca": 1.55, "Sn": 1.61, "S": -1.17}, "mean_basin_volumes_Å3": {"Ca": 13.6, "Sn": 18.7, "S": 34.7}}, "ground_state": {"method": "r²SCAN+rVV10", "program": "our DFT code", "energy_above_hull_meV_per_atom": 22, "magnetic_order": "none"}, "run_times": {"this_property": ["Our DFT code, r²SCAN+rVV10 single point with Bader charges (28 atoms, 60 k-points): 17 s on 16 vCPUs (AMD EPYC)."]}}